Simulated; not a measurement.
{"formula": "EuMgGe", "space_group": "Pnma", "property": "electric field gradients and quadrupole couplings", "method": {"name": "r²SCAN", "program": "dft", "known_error": "In our tests on 74 crystals, none a known magnet or with a U, 83 quadrupole couplings lay typically 10% from the measured ones, but small ones can be far off, and in four salts with nearly degenerate d orbitals Fe's Mössbauer splittings were mostly 1.6 to 3 times too large."}, "notes": ["The gradients are for atoms at rest. Vzz is the tensor's principal value of largest size. A coupling is the size of eQVzz/h, for the isotope's tabulated quadrupole moment Q (Stone, IAEA, INDC(NDS)-0833, 2021).", "Spin–orbit coupling is left out, which can move the gradients at and beside Eu. In our tests it moved some heavy elements' by next to nothing, and Bi's in Bi₂Se₃ by over half.", "We haven't compared a gradient at Eu with measurement, so the known error doesn't cover it.", "The gradients are those of the magnetic state, whose order, uneven filling of the orbitals or slight distortion can give a site a gradient or an asymmetry that the structure's symmetry forbids. Where it makes a site's atoms differ, the largest is given. An NQR line leaves out the hyperfine field of that order, which would split it.", "The remaining notes are on the crystal's structure and ground state.", "r²SCAN puts Eu's filled 4f levels too high, which narrows the gap of a compound of divalent Eu or closes it, and its volume can be 5% too small.", "r²SCAN can choose the wrong magnetic order in a metal."], "caution": "Some of these results are doubtful; see the notes after them.", "values": {"sites": {"Eu": {"Vzz_1e21_V_per_m2": 6.81, "asymmetry": 0.25, "isotope": "151Eu", "quadrupole_coupling_size_MHz": 149, "highest_NQR_line_MHz": 44.0}, "Mg": {"Vzz_1e21_V_per_m2": 0.62, "asymmetry": 0.36, "Vzz_axis": "at 77° to its shortest bond (to Ge)", "isotope": "25Mg", "quadrupole_coupling_size_MHz": 3.0, "highest_NQR_line_MHz": 0.879}, "Ge": {"Vzz_1e21_V_per_m2": 6.67, "asymmetry": 0.4, "isotope": "73Ge", "quadrupole_coupling_size_MHz": 31.6, "highest_NQR_line_MHz": 5.2}}}, "structure": {"cell": {"a": 7.615, "b": 4.504, "c": 8.496}, "sites": [["Eu", "4c", 0.018, 0.25, 0.1819], ["Mg", "4c", 0.1441, 0.25, 0.5631], ["Ge", "4c", 0.2748, 0.25, 0.8877]], "relaxed_in": "r²SCAN", "starting_structure": "a calculated one from the Materials Project"}, "ground_state": {"method": "r²SCAN", "program": "dft", "energy_above_hull_meV_per_atom": 0, "magnetic_order": "ferromagnetic"}, "notes_on_the_results": {"notes": ["At Eu and Ge, a coarser mesh of k-points may change the gradient by up to a quarter, or by 0.04 × 10²¹ V/m² where it is small."]}, "run_times": {"this_property": ["r²SCAN single point with electric field gradients, 2 runs (12 atoms, spin-polarised): 51 s (320 k-points) and 2.1 min (660 k-points) on 16 vCPUs (AMD EPYC)."]}}